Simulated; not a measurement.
{"formula": "BiOSe", "space_group": "I4/mmm", "property": "surface energy and band edges", "of": {"face": "(1 0 3)", "termination": "half a plane of Bi, with OSe at 0.73 Å beneath it as cut"}, "method": {"name": "r²SCAN on a slab, with HSE06 for the band edges that are marked so", "program": "dft", "known_error": "In our tests on ten faces, ionisation energies were on average 0.4 eV off in HSE06 and 0.8 in r²SCAN, and up to 1.1 and 1.7 too low (MgO), and seven faces' affinities 0.3 and 0.4 eV off on average, and up to 0.9 and 1.2; the surface energy is untested."}, "notes": ["The band edges given are the crystal's own.", "Broken Se–Se bonds may be left dangling, and a face that rebonds can have a far lower energy and other band edges.", "The surface stress is rough: in our test on one face of a metal, it went from 0.8 to 1.9 N/m with the mesh and the thickness.", "The cut leaves half of one plane on each side, and a face that ends in a whole plane can have very different values.", "The cut breaks 10.2 Bi–Se (3.18 Å), 5.1 Bi–O (2.36 Å) and 2.6 Se–Se (2.35 Å) bonds per nm², for the two new faces together.", "The slab is bare and stoichiometric. A learned potential (PET-OMat) chose its cut and starting positions, from which r²SCAN relaxed it, with its middle held. A reconstruction may have been missed.", "The remaining notes are on the crystal's structure and ground state.", "With spin–orbit coupling a gap in r²SCAN is usually too narrow, so it needn't be nearer the real one than the gap without."], "caution": "Some of these results are doubtful; see the notes after them.", "values": {"surface_energy_J_per_m2": 0.52, "ionisation_energy_eV": 5.15, "electron_affinity_eV": 4.5, "ionisation_energy_hse06_eV": 5.41, "electron_affinity_hse06_eV": 4.37, "work_function_eV": 5.13, "gap_at_face_eV": 0.0, "tensile_surface_stress_averaged_over_directions_N_per_m": 1.6, "outer_atoms_move_out_from_slab_middle_A": {"Bi": -0.17}}, "structure": {"cell": {"a": 3.994, "c": 15.541}, "sites": [["Bi", "4e", 0, 0, 0.1694], ["O", "4d", 0, 0.5, 0.25], ["Se", "4e", 0, 0, 0.4245]], "relaxed_in": "r²SCAN", "starting_structure": "a calculated one from the Alexandria database", "slab": {"atoms": 42, "thickness_A": 22.1, "surface_cell": {"a": 3.99, "b": 10.01, "gamma": 101.5}}}, "ground_state": {"method": "r²SCAN", "program": "dft", "energy_above_hull_meV_per_atom": 39, "magnetic_order": "none"}, "notes_on_the_results": {"notes": ["The face has states of its own at the Fermi level. Moments or a larger reconstruction could open a gap and lower the energy.", "HSE06 was run on a mesh that is coarse for a slab with no gap, so its band edges are less sure.", "The values leave out spin–orbit coupling, which takes the crystal's gap from 0.64 to 0.51 eV, and can move both band edges.", "Another cut of this face gives 0.45 J/m².", "The remaining notes are on the crystal's structure and ground state.", "Spin–orbit coupling narrows the gap in r²SCAN little, if at all. In our tests on such compounds of Pb, Bi or Po, that gap was typically 20 to 30% narrower than HSE06's, which may itself be too wide."]}, "run_times": {"this_property": ["The learned potential PET-OMat, first guess at the structure, which DFT may not use (6 atoms): 8 s on 4 vCPUs (AMD EPYC).", "The learned potential PET-OMat, screening and relaxations of candidate slabs, 3 runs (at most 128 atoms): from 29 s (1 face) to 3.6 min (12 faces) on 16 vCPUs (Intel Xeon), summing to 4.8 min.", "r²SCAN relaxation in a fixed cell, 9 runs (cell with vacuum): from 23 s (30 atoms, 12 k-points, 7 steps) to 2.5 min (42 atoms, 40 k-points, 9 steps) on 16 vCPUs (AMD EPYC), summing to 8.9 min.", "r²SCAN single point, 8 runs (cell with vacuum): from 15 s (30 atoms, 20 k-points) to 91 s (42 atoms, 84 k-points) on 16 vCPUs (AMD EPYC), summing to 5.8 min.", "r²SCAN single point, 8 runs: from 14 s (6 atoms, 264 k-points) to 84 s (6 atoms, 1,764 k-points) on 4 vCPUs (AMD EPYC), summing to 4.6 min.", "r²SCAN single point with band energies, 3 runs (cell with vacuum): from 56 s (42 atoms, 24 k-points, bands at 24 k-points) to 62 s (36 atoms, 32 k-points, bands at 32 k-points) on 16 vCPUs (AMD EPYC), summing to 3.0 min.", "r²SCAN single point with band energies, 2 runs (6 atoms, bands at 1 k-point): 7 s (147 k-points) and 7 s (144 k-points) on 4 vCPUs (AMD EPYC).", "HSE06 single point with band energies (6 atoms, 147 k-points, bands at 5 k-points): 20 s on 16 vCPUs (AMD EPYC).", "HSE06 single point, 4 runs (cell with vacuum): from 6.5 min (24 atoms, 10 k-points) to 35 min (30 atoms, 12 k-points) on 16 vCPUs (AMD EPYC), summing to 72 min.", "Together these used 26 vCPU-hours.", "These runs were for 4 cuts of its faces together."]}}